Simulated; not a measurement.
{"formula": "LiOsO3", "space_group": "R-3c", "property": "a calculation that gave no result", "of": {"calculation": "magnetocrystalline anisotropy", "settings": {"functional": "r2SCAN", "self-consistent": true}}, "method": {"name": "magnetocrystalline anisotropy, for the crystal as relaxed in r²SCAN", "program": "dft"}, "notes": ["The remaining notes are on the crystal's structure and ground state.", "A real form can lie above another if it is made at high pressure or temperature. DFT can also misrank two forms, as r²SCAN puts rutile above anatase, and hcp Co above bcc.", "With spin–orbit coupling a gap in r²SCAN is usually too narrow, so it needn't be nearer the real one than the gap without.", "The magnetic orders were compared without spin–orbit coupling, which is strong on Os, and can change which is lowest.", "r²SCAN can choose the wrong magnetic order, or give one to a crystal that really has none."], "caution": "The crystal's structure or ground state is in some doubt; see the notes after the results.", "structure": {"cell": {"a": 5.1, "c": 13.145}, "sites": [["Li", "6a", 0, 0, 0.25], ["Os", "6b", 0, 0, 0], ["O", "18e", 0.3744, 0, 0.25]], "relaxed_in": "r²SCAN", "starting_structure": "a calculated one from the Materials Project"}, "ground_state": {"method": "r²SCAN", "program": "dft", "energy_above_hull_meV_per_atom": 7, "magnetic_order": "antiferromagnetic"}, "notes_on_the_results": {"notes": ["The anisotropy is not settled, since letting the spins cant changes it by more than their canting explains, as where the runs fill the orbitals in different ways. The finest k-mesh has 196 points, with a smearing of 0.05 eV.", "The remaining notes are on the crystal's structure and ground state.", "The crystal lies 7 meV per atom above another structure of this formula, one from the Materials Project in space group R3c.", "Without a U, the gap in r²SCAN of a compound with moments on an open d shell can be several times too narrow."]}, "run_times": {"this_calculation": ["r²SCAN single point with force-theorem magnetic anisotropy, stopped by an error (10 atoms, 196 k-points, spin-polarised): 12 s on 16 vCPUs (AMD EPYC).", "r²SCAN single point (10 atoms, 196 k-points, spin-polarised): 15 s on 4 vCPUs (AMD EPYC).", "pymatgen, Ewald sums of magnetic dipoles: 2 s on 4 vCPUs (Intel Xeon).", "r²SCAN+SOC single point, 4 runs (10 atoms, 196 k-points): 17 s to 1.8 min each on 16 vCPUs (AMD EPYC), summing to 3.5 min.", "Together these used 61 vCPU-minutes."]}}